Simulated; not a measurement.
{"step": "CH3CH2CH3* → CH3CHCH3* + H*", "face": "γ-TiAl(110)", "about": "Part of a network of reactions for the thermal atomic layer deposition of TiAl on itself. The slab was cut from the crystal at rev-vdW-DF2's lattice (a = 2.808, c = 4.064 Å), and is 8.4 Å thick, with its lowest 57% of atoms held and Al outermost. Its indices are those of the usual four-atom cell, whose a is √2 times that one. In rev-vdW-DF2 it had the lowest surface energy, by only 1 to 3%, of 8 endings of 5 low-index faces that aren't polar, each in its smallest cell, at chemical potentials midway between those of the film's equilibria with its two neighbouring solids. In rev-vdW-DF2's tests of this slab with Cl, CO and an adatom, a finer k-mesh than the energies' moved an energy of adsorption by up to 0.02 eV (1.3%), a wider cell (where the site was the same) by 0.02 eV (1.4%), and more held layers by 0.09 eV (6.0%), where the percentages are of those energies' mean size. The film is taken to be this form of the crystal, though it may grow in another, or be amorphous. The clean slab has no moment in rev-vdW-DF2, but r²SCAN+rVV10 has a magnetic state that is 5 meV an atom lower, which isn't used.", "method": "Plane-wave PAW DFT in our DFT code. rev-vdW-DF2 made the structures and vibrations, from starts that learned potentials proposed, and r²SCAN+rVV10, optB88-vdW and RPBE are single points on those structures. optB88-vdW is close kin to rev-vdW-DF2, so their agreement shows little, and RPBE has no dispersion, so it binds large fragments too weakly. A star marks what is adsorbed. Each fragment is alone in its cell on a clean face, where a film that grows is crowded and rough. Energies are electronic, with no zero-point energy unless they say so. The slab is Al48Ti36, with its lowest 48 atoms held, in a cell of 1.37 nm² by 27.5 Å, with a dipole correction. Its k-mesh is 2×2 shifted for structures and 3×3 for energies, which are extrapolated from a Gaussian smearing of 0.2 eV. Each energy had a search for lower electronic states. rev-vdW-DF2's also tested for a magnet, and the other methods have spin only where it found one. Wavenumbers are with the slab held still, so by the reduced mass the stretch of a bond to one of its atoms is too low, by up to about half where that atom is much the lighter. Reactants and products are each at their lowest found, and apart, from runs that aren't among those timed here. Free molecules and solids were relaxed in rev-vdW-DF2 too, in cells and meshes of their own, and each method has one cutoff for them and the slab. Atoms count as bonded within 1.22 times the sum of their covalent radii plus 0.1 Å, and hollows of different stacking aren't told apart.", "search": "The learned potential PET-MAD began 18 scans and 40 guesses with the bonds half made, and refined the lowest, which it also tried at 24 other places. Another learned potential climbed from 32 copies of the lowest tops. DFT tried 3 of the lowest paths, and a lower one may exist. Moves between sites and conformers are taken to be faster than the step. One calculator jumped between all these structures, which is the likely cause of any warning on its trajectory's energy.", "known_errors": ["Against 15 barriers of small molecules on Ru, Rh, Ir and NiAl, derived from measurements (three are those of functionals that match molecular beams, one of them RPBE), the mean absolute error was 0.41 eV (46% of the mean size) in rev-vdW-DF2, 0.50 (55%) in r²SCAN+rVV10, 0.35 (39%) in optB88-vdW and 0.16 (18%) in RPBE. On average rev-vdW-DF2 put the 7 from the gas 0.56 eV (77%) too low, the 5 splittings on the surface 0.29 eV (31%) too low and the 3 recombinations 0.28 eV (22%) too high. In rev-vdW-DF2, 29 differences between them of over 0.2 eV (0.87 on average) were 58% off, and 86% had the right sign. So rev-vdW-DF2 missed our pass mark (0.2 eV and 25%, with differences under 50% off and 85% right in sign). RPBE met it. Trends between faces are barely tested. No measured case had a halogen, a precursor or a large ligand, or was on Mo or a silicide.", "A random 162 steps were searched again on PET-MAD alone, about three times as hard and from another seed. In rev-vdW-DF2 its top was over 0.1 eV lower (about 14% of a typical barrier) in 24, and that much higher in 11. Only 10 of the lower ones were converged saddles that lead to the products, and those were at most 0.5 eV lower.", "As a test of the program alone, VASP made r²SCAN+rVV10 single points on the same structures for 1099 steps of smaller fragments without spin. Its barriers differed from our DFT code's by a mean 0.004 eV (0.6% of their mean size), and by at most 0.03."], "outcome": "The top is a saddle that was converged on DFT's forces, with a negative curvature along its mode. DFT relaxations from its two sides gave the structures before and after it. Those could stop at 0.05 eV/Å, so either may be a shelf and no true minimum.", "top_above_the_reactants_eV": {"rev-vdW-DF2": 1.47, "r²SCAN+rVV10": 1.52, "optB88-vdW": 1.53, "RPBE": 1.84, "range": "0.37 eV, 23% of their mean size (0.06 eV without RPBE)"}, "top_above_the_free_molecule_eV": {"rev-vdW-DF2": 1.2, "r²SCAN+rVV10": 1.26, "optB88-vdW": 1.21, "RPBE": 1.95, "range": "0.75 eV, 53% of their mean size (0.06 eV without RPBE)", "signs": "agree"}, "reaction_energy_eV": {"rev-vdW-DF2": 0.2, "r²SCAN+rVV10": 0.22, "optB88-vdW": 0.19, "RPBE": 0.51, "range": "0.32 eV, 114% of their mean size (0.03 eV without RPBE)", "signs": "agree"}, "rates": {"about": "By transition-state theory, at kT/h over the highest in free energy of the top and the two sides, with no tunnelling, diffusion or count of equivalent paths. Where two fragments meet, a constant is per site, and is to be multiplied by both coverages. The adsorbate's atoms vibrate harmonically on a rigid slab, with imaginary modes and those under 50 cm⁻¹ raised to that, which understates the entropy of what is loosely bound.", "°C": [200, 300, 400], "forward": {"rev-vdW-DF2_zero_point_change_to_the_top_eV": -0.2, "rev-vdW-DF2_prefactor_over_the_top_at_300_°C_per_s": "3.3e+11", "log10_rate_constant_per_s": {"rev-vdW-DF2": [-2.0, 0.4, 2.1], "r²SCAN+rVV10": [-2.5, 0.0, 1.7], "optB88-vdW": [-2.7, -0.2, 1.6], "RPBE": [-6.0, -2.9, -0.7], "range": [4.0, 3.3, 2.8], "range_without_RPBE": [0.7, 0.6, 0.5]}}, "backward": {"rev-vdW-DF2_zero_point_change_to_the_top_eV": -0.06, "rev-vdW-DF2_prefactor_over_the_top_at_300_°C_per_s": "8.1e+12", "log10_rate_constant_per_s": {"rev-vdW-DF2": [-0.1, 2.2, 3.9], "r²SCAN+rVV10": [-0.4, 2.0, 3.7], "optB88-vdW": [-0.8, 1.6, 3.4], "RPBE": [-0.8, 1.7, 3.4], "range": [0.7, 0.6, 0.5], "range_without_RPBE": [0.7, 0.6, 0.5]}}, "from_the_gas": {"about": "Of an ideal gas that is trapped at every collision, and then either leaves or takes this step, on 15 sites a nm².", "collisions_per_site_and_s_at_10_Pa": [12000.0, 11000.0, 10000.0], "log10_chance_per_collision": {"rev-vdW-DF2": [-14.7, -12.6, -11.1], "r²SCAN+rVV10": [-15.3, -13.1, -11.5], "optB88-vdW": [-14.7, -12.6, -11.1], "RPBE": [-22.6, -19.1, -16.6], "range": [7.9, 6.5, 5.5], "range_without_RPBE": [0.6, 0.5, 0.4]}}}, "in_rev-vdW-DF2": {"apart": {"CH3CH2CH3*": "no bond to the slab", "CH3CHCH3*": "C to 1 Al", "H*": "H to 1 Al and 2 Ti"}, "along_the_path": {"before": {"eV_against_the_top_on_the_structures_mesh": -1.45, "parting_C5–H6_Å": 1.1, "bonded": "no bond to the slab"}, "top": {"eV_against_the_top_on_the_structures_mesh": 0.0, "parting_C5–H6_Å": 1.66, "bonded": "C to 1 Al; H to 1 Al"}, "after": {"eV_against_the_top_on_the_structures_mesh": -1.47, "parting_C5–H6_Å": 2.98, "bonded": "C to 1 Al; H to 1 Al and 2 Ti"}}, "at_the_top": {"bonds_to_the_slab_Å": {"C5–Al(s)": [2.28], "H6–Al(s)": [1.76]}, "own_bonds_Å": {"C1–C5": 1.51, "C5–C8": 1.51}, "bader_charge_e": -0.77, "bader_charges_e": {"C1": 0.02, "C5": -0.32, "C8": 0.02}, "work_function_eV": {"clean": 4.29, "with_it": 4.03}, "largest_move_of_a_slab_atom_Å": 0.2, "wavenumbers_cm-1": "1272i 45 82 87 193 195 216 224 343 396 744 828 872 886 941 1076 1091 1156 1251 1346 1362 1379 1400 1418 1419 1433 2845 2886 2890 2944 2946 2963 2966", "structure_Å": "C1 0.00 0.00 2.78; H2 0.03 -0.03 3.88; H3 -0.55 0.91 2.48; H4 1.04 0.12 2.43; C5 -0.61 -1.27 2.23; H6 0.10 -1.27 0.73; H7 -1.70 -1.30 2.45; C8 0.05 -2.52 2.77; H9 0.06 -2.51 3.88; H10 -0.44 -3.45 2.44; H11 1.11 -2.58 2.44; Al(s) -1.57 -1.27 0.16"}}, "notes": ["In RPBE the reactant lies above the free molecule at this structure, so that method's rates here mean little.", "No barrier was sought between the gas and its adsorbed state."], "run_times": ["a search for a fragment's poses with the learned potential PET-MAD (95 atoms): 485 s on 16 vCPUs (AMD EPYC).", "a search for a step's saddles with the learned potential PET-MAD (95 atoms): 682 s on 16 vCPUs (AMD EPYC).", "rev-vdW-DF2 search for a saddle and its ends in our DFT code, with the learned potential PET-MAD choosing the steps (95 atoms): 820 s on 16 vCPUs (AMD EPYC).", "rev-vdW-DF2 relaxation of a slab in our DFT code (84 atoms): 24 s on 16 vCPUs (AMD EPYC).", "rev-vdW-DF2 single point on a slab in our DFT code, with a search for lower electronic states, 3 runs (84 to 95 atoms): 22 to 315 s each on 16 vCPUs (AMD EPYC).", "r²SCAN+rVV10 single point on a slab in our DFT code, with a search for lower electronic states, 2 runs (84 to 95 atoms): 122 to 202 s each on 16 vCPUs (AMD EPYC).", "optB88-vdW single point on a slab in our DFT code, with a search for lower electronic states, 2 runs (84 to 95 atoms): 37 to 45 s each on 16 vCPUs (AMD EPYC).", "RPBE single point on a slab in our DFT code, with a search for lower electronic states, 2 runs (84 to 95 atoms): 27 to 60 s each on 16 vCPUs (AMD EPYC).", "searches for saddles and their ends with a learned potential, and not DFT (95 atoms): 6 s on one shared H100.", "rev-vdW-DF2 force constants of an adsorbate by finite differences in our DFT code, 2 runs (95 atoms): 622 to 745 s each on 16 vCPUs (AMD EPYC, Intel Xeon)."]}